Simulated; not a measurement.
{"formula": "NiRh4Ir5", "space_group": "P4/mmm", "property": "Bader charges", "method": {"name": "r²SCAN, with Bader's analysis of the density", "program": "our DFT code", "known_error": "In our tests on over 100 crystals, our DFT code's and VASP's mean charges of an element differed by 0.01 e in the median, and by about 0.3 e at most, in perchlorates, where our DFT code's match a calculation with all the electrons."}, "notes": ["Sites are numbered by element in the order of the structure's list, and are given only where an element's atoms differ by 0.05 e or more.", "A Bader charge is not an oxidation state: in a salt it's usually smaller, and in an alloy it also counts how the atoms share the space.", "Our own script averages the atoms' charges, and gives any maximum of the density on a bond between two like atoms of a non-metal or metalloid to those atoms.", "Electrons between the atoms, as in an electride, count as an atom's unless the density has a maximum there.", "The values leave out spin–orbit coupling."], "values": {"mean_charges_e": {"Ni": 0.3, "Rh": 0.12, "Ir": -0.15}, "charges_of_unlike_sites_e": {"Ir1": -0.11, "Ir2": -0.21, "Ir3": -0.12}, "mean_basin_volumes_Å3": {"Ni": 9.5, "Rh": 12.9, "Ir": 15.0}}, "structure": {"cell": {"a": 2.695, "c": 18.773}, "sites": [["Ni", "1a", 0, 0, 0], ["Rh", "2g", 0, 0, 0.1936], ["Rh", "2g", 0, 0, 0.398], ["Ir", "1d", 0.5, 0.5, 0.5], ["Ir", "2h", 0.5, 0.5, 0.092], ["Ir", "2h", 0.5, 0.5, 0.2957]], "relaxed_in": "r²SCAN", "starting_structure": "a calculated one from the Alexandria database"}, "ground_state": {"method": "r²SCAN", "program": "our DFT code", "energy_above_hull_meV_per_atom": 26, "magnetic_order": "none"}, "run_times": {"this_property": ["Our DFT code, r²SCAN single point with Bader charges (10 atoms, 676 k-points): 24 s on 4 vCPUs (AMD EPYC)."]}}